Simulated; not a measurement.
{"formula": "HgBr2", "space_group": "Cmc2_1", "property": "refractive index and optical absorption", "method": {"name": "r²SCAN+rVV10 by independent particles, moved to HSE06's gap, without excitons, local fields, phonons or spin–orbit coupling", "program": "dft", "known_error": "In our tests on three crystals of molecules or rare-gas atoms the refractive index was 6 to 9% too high, partly because their relaxed cells are denser than the measured ones."}, "notes": ["If p, d or f levels of Hg form a band edge, spin–orbit coupling mixes them, which can brighten a weak or forbidden transition, though not one that parity forbids, and can shrink the spread between polarisations.", "The onsets rest on HSE06's gap, which is too narrow in such crystals, and leave out excitons, which lower a real edge and so take back much of that error, or reverse it. In our two tests, that gap lay 0.3 and 0.4 eV above the measured edge of absorption.", "The remaining notes are on the crystal's structure and ground state.", "In a crystal of molecules, the gap in r²SCAN+rVV10 was typically 35 to 45% narrower than by G₀W₀ in our tests."], "caution": "Some of these results are doubtful; see the notes after them.", "structure": {"cell": {"a": 4.403, "b": 6.862, "c": 12.515}, "sites": [["Hg", "4a", 0, 0.1616, 0], ["Br", "4a", 0, 0.1119, 0.3683], ["Br", "4a", 0, 0.4355, 0.1316]], "relaxed_in": "r²SCAN+rVV10", "starting_structure": "a measured one from the Crystallography Open Database"}, "values": {"refractive_index_at_long_wavelengths": 2.09, "electronic_permittivity": 4.35, "refractive_index_at_589_nm": 2.17, "refractive_index_at_589_nm_by_polarisation": {"along a": 2.01, "along b": 2.27, "along c": 2.22}, "birefringence_at_long_wavelengths": 0.234, "birefringence_at_589_nm": 0.264, "abbe_number": 18, "onset_of_direct_absorption_at_1_per_μm_eV": 3.67, "onset_above_band_gap_eV": 0.36, "onset_of_direct_absorption_at_10_per_μm_eV": 4.15, "direct_absorption_at_589_nm_per_μm": 0, "efficiency_of_an_ideal_solar_cell_0.5_μm_thick_by_direct_absorption_percent": 1.0}, "measured": ["The measured optical gap is 3.6 eV, from a Tauc plot, at an unstated temperature, by diffuse reflectance, taken here to be of the form with space group Cmc2_1 (Zhang et al., Chemical Science, 2024).", "A measured optical gap includes the effect of vibrations, which usually narrow it, by as much as 1 eV in the widest gaps. The exciton's binding lowers it too, and only some calculations include that. It can lie above a calculated one where the gap is indirect or forbidden, or where it is read from a Tauc plot, which depends on the kind of transition that is assumed.", "Measured: refractive index 1.879 (at 589 nm, least principal value).", "Measured: refractive index 1.922 (at 589 nm, middle principal value).", "Measured: refractive index 2.095 (at 589 nm, greatest principal value)."], "ground_state": {"method": "r²SCAN+rVV10", "program": "dft", "energy_above_hull_meV_per_atom": 0, "magnetic_order": "none"}, "notes_on_the_results": {"notes": ["Every transition is moved up by 0.71 eV, which makes the least direct gap 3.33 eV, as in HSE06. That is also its band gap, to within 0.02 eV.", "The transition across r²SCAN+rVV10's least direct gap, at Γ, is weak: its Kane energy 2|p|²/m is 0.06 eV, as a mean over polarisations (0.00 along a, 0.00 along b and 0.18 along c). The first transition at that point whose mean Kane energy is 1 eV or more lies 0.36 eV higher.", "Direct absorption that is under 1 per μm, but can still matter in a thick piece, begins at the least direct gap of 3.33 eV.", "Some polarisation reaches 1 per μm at 3.52 eV, and at 3.84 eV all of them do, a spread of 0.33 eV. By axis, it is first reached at 3.76 eV along a, 3.84 eV along b and 3.52 eV along c.", "Up to 10 eV, the mean ε₂, smoothed by 0.1 eV, has peaks of 4.1 at 5.1 eV, 7.2 at 6.2 eV, 7.9 at 6.8 eV and 5.0 at 8.4 eV.", "Spin–orbit coupling, which is left out, narrows the least direct gap by 0.07 eV, and may move the onsets by as much."]}, "run_times": {"this_property": ["HSE06 single point with band energies (6 atoms, 50 k-points, bands at 7 k-points): 15 s on 16 vCPUs (AMD EPYC).", "r²SCAN+rVV10 single point with independent-particle optics (6 atoms, 96 k-points, 48-point k-mesh for the optics, 68 bands, k·p interpolation between the k-points): 45 s on 4 vCPUs (AMD EPYC).", "r²SCAN+rVV10 single point with independent-particle optics (6 atoms, 96 k-points, 1 k-point for the optics, 15 empty bands): 20 s on 4 vCPUs (AMD EPYC).", "Together these used 8.3 vCPU-minutes."]}}